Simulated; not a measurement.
{"formula": "Sc6IrBi2", "space_group": "P-62m", "property": "magnetic ordering temperature, exchange couplings and magnons", "method": {"name": "r²SCAN linear response, with a classical Monte Carlo", "program": "The DFT code and UppASD 6.0.2"}, "notes": ["The spins are turned slightly, with all the electrons free to relax, and the energy is mapped on E = −Σ J e·e over pairs of unit vectors, so a positive J favours parallel spins.", "The Curie–Weiss temperature is much rougher than an ordering temperature, and can have the wrong sign where couplings compete.", "A coupling's neighbours are the number of such pairs that an atom of its first site has, on average.", "An element's sites are numbered as they come in the structure.", "The values leave out spin–orbit coupling."], "caution": "Some of these results are doubtful; see the notes after them.", "structure": {"cell": {"a": 7.794, "c": 3.987}, "sites": [["Sc", "3f", 0.385, 0, 0], ["Sc", "3g", 0.7654, 0, 0.5], ["Ir", "1a", 0, 0, 0], ["Bi", "2d", "1/3", "2/3", 0.5]], "relaxed_in": "r²SCAN", "starting_structure": "a calculated one from the Alexandria database"}, "values": {"curie_temperature_K": 136, "mean_field_temperature_K": 206, "curie_weiss_temperature_K": 206, "model_keeps_the_order": true, "magnon_bandwidth_meV": 188, "mean_spins_with_what_they_induce_μB": {"Sc1": 1.01}, "chief_couplings": [{"pair": "Sc1–Sc1", "distance_Å": 3.99, "neighbours": 2, "J_meV": 13.9}, {"pair": "Sc1–Sc1", "distance_Å": 4.2, "neighbours": 4, "J_meV": 4.0}, {"pair": "Sc1–Sc1", "distance_Å": 5.2, "neighbours": 2, "J_meV": -4.5}, {"pair": "Sc1–Sc1", "distance_Å": 5.79, "neighbours": 8, "J_meV": 1.8}, {"pair": "Sc1–Sc1", "distance_Å": 7.97, "neighbours": 2, "J_meV": -1.3}, {"pair": "Sc1–Sc1", "distance_Å": 8.75, "neighbours": 4, "J_meV": 0.9}, {"pair": "Sc1–Sc1", "distance_Å": 8.75, "neighbours": 8, "J_meV": -0.2}]}, "ground_state": {"method": "r²SCAN", "program": "dft", "energy_above_hull_meV_per_atom": 1, "magnetic_order": "ferromagnetic"}, "notes_on_the_results": {"notes": ["In this calculation it is a metal. The moments on Sc2 (0.41 μB), Ir (0.14 μB) and Bi (0.12 μB) count as induced, and not as spins. Induced moments are by Hirshfeld's partitioning.", "All of one atom's couplings add up to: Sc1 +53.2 meV. The model fades them out between 12 and 24 Å, and each sum is of the faded ones, though the chief couplings are given whole.", "In the model this order is stable against every small turn, so no spiral, canting or other order lies lower.", "Moments this small change their size as they turn, which the model leaves out, so the temperatures may be wrong by a factor of two or more.", "The magnons are from linear spin-wave theory without anisotropy, and the stiffness D of ħω = Dq² is 209 meV Å², the geometric mean of three principal values that run from 170 to 230. That is an exchange stiffness A of 1.2 pJ/m. But the long waves depend too much on distant couplings for that to be given as a value. The higher magnons would be broadened by the electrons' spin flips. The model holds these small moments at a fixed size, so its magnons may be far off.", "The response is on a k-mesh of 637 points, with a smearing of 0.1 eV.", "A metal's distant couplings converge slowly. In our test on 142 metals of up to 16 atoms, by the force theorem, a k-mesh 1.5 times as fine, with the couplings faded out by 36 Å, changed the mean-field temperature by a median 1%. It changed those stiffnesses and magnon speeds that we would give as values by a median 3%, and one in ten by over 14%, and it reversed the order's stability against small turns in 9 of the metals.", "The remaining notes are on the crystal's structure and ground state.", "DFT often gives a metal weak moments that the real one lacks, so this one's may not be real."]}, "run_times": {"this_property": ["r²SCAN single point (9 atoms, 112 k-points, spin-polarised, light settings): 20 s on 4 vCPUs (AMD EPYC).", "r²SCAN single point with exchange couplings (9 atoms, 637 k-points, spin-polarised): 13 min on 60 vCPUs (Intel Xeon).", "UppASD, classical Heisenberg Monte Carlo temperature scan with the model's ground state and spin waves (3 spins and 1,248 couplings per cell, supercells of some thousands of spins): 5.0 min on 2 vCPUs (AMD EPYC).", "Together these used 14 vCPU-hours."]}}